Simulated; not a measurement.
{"formula": "CaPt3O6", "space_group": "Cmmm", "property": "point defect", "of": {"defect": "O vacancy", "site": ["O", "8p", 0.2059, 0.3699, 0]}, "method": {"name": "r²SCAN supercell at one k-point, searched from several starting structures in PBEsol, corrected for its size, and set against HSE06's band edges", "program": "VASP 6.6.1, with our DFT code for the band edges and the permittivity, our DFT code for the search for higher spins, and pydefect 0.10.1 for the correction", "known_error": "Seven anion vacancies' levels were 0.6 eV from measured ones on average; formation energies were 0.5 eV off for Schottky and Frenkel pairs, nearly all in halides, and a like calculation of neutral oxygen vacancies was 0.8 eV off."}, "notes": ["This method has missed carriers that trap themselves on low-spin Co in its oxides, so it may miss one on Pt here, and a level near a band edge may in truth be deeper.", "O₂ is taken as no richer than at 1000 K and 1 bar, and all else is at 0 K."], "caution": "Some of these results are doubtful; see the notes after them.", "structure": {"cell": {"a": 7.228, "b": 10.181, "c": 3.228}, "sites": [["Ca", "2a", 0, 0, 0], ["Pt", "2b", 0.5, 0, 0], ["Pt", "4f", 0.25, 0.25, 0.5], ["O", "4j", 0, 0.1625, 0.5], ["O", "8p", 0.2059, 0.3699, 0]], "relaxed_in": "r²SCAN", "starting_structure": "a calculated one, made by putting other elements into a structure from the Materials Project or the Crystallography Open Database and relaxing it with the learned potential PET-OMat"}, "values": {"host_band_gap_eV": 1.11, "stable_charges": [0, -1], "further_charges_may_be_stable": true, "transition_levels": [{"charges": "0/-1", "above_valence_band_eV": null, "below_conduction_band_eV": null}], "formation_energy_with_fermi_level_at_valence_band_top_eV": {"0": 1.73, "-1": null}, "formation_energy_with_fermi_level_in_mid_gap_eV": null, "growth_for_these_energies": {"favours_the_defect": "most", "chemical_potentials_from_elements_at_0_K_eV": {"O": -1.15}, "in_equilibrium_with": ["elemental Pt", "solid CaPtO₃ from the Materials Project"]}, "opposite_growth": {"chemical_potentials_from_elements_at_0_K_eV": {"O": -1.1}, "in_equilibrium_with": ["O₂ gas at 1000 K and 1 bar"], "adds_to_formation_energy_eV": 0.05}, "unpaired_electrons": {"0": 0, "-1": 1}}, "ground_state": {"method": "r²SCAN", "program": "our DFT code", "energy_above_hull_meV_per_atom": 0, "magnetic_order": "none"}, "notes_on_the_results": {"notes": ["Charges from +2 to −2 were calculated, in a supercell of 80 atoms whose images lie 9.7 Å apart. There, at one mean-value k-point, away from Γ, VASP relaxed 15 defect structures with PBEsol, and then, with r²SCAN, the best at each charge that the defect held. A relaxation stops, often at its first step in the second functional, once it is predicted to gain under 4 meV more in the first or 8 meV in the second, and that gain is counted. One that runs out of steps may have up to 50 meV left. The size correction (after Kumagai and Oba) uses a static permittivity of 11.8 to 18.0 by axis, from our DFT code's perturbation theory with r²SCAN. That functional gives this crystal a direct gap of only 0.31 eV, so the permittivity is a rough one, from a coarse k-mesh that avoids the points of high symmetry. Of two sites it is on the one that is lowest at a charge of 0, by 0.38 eV in PBEsol. Its other charges were started only there, and on another site its levels may differ.", "Aligned by the mean electrostatic potential, HSE06's valence-band top lies 0.46 eV below r²SCAN's, and its conduction-band bottom 0.39 eV above r²SCAN's, whose gap is 0.26 eV with the supercell's settings. These values leave out spin–orbit coupling, which narrows the ground state's gap by 0.04 eV. Unless it is said below, a deep level stays put while those edges move, so its depth changes by that edge's shift.", "It isn't clear whether one of its orbitals shifts with a band edge from r²SCAN to HSE06, which leaves its acceptor level (between 0.53 and 0.92 eV above the valence-band top) unsettled.", "At a charge of 0, its 3 nearest Pt (at first 1.99 to 2.05 Å away) move about 0.15 Å inwards. At a charge of −1, with one unpaired electron and 53% of the atoms' spin on two Pt, its 3 nearest Pt (at first 1.99 to 2.05 Å away) move about 0.2 Å inwards.", "Where a closed shell's last filled and first empty orbitals lay close in energy and were at least partly localised, our DFT code relaxed it in r²SCAN both without spin and as a triplet. For the charge of −2, where they lay 0.10 eV apart, the triplet was then relaxed in VASP too, and there it lies 0.49 eV lower than the closed shell once the spread carriers have moved with the band edges (0.10 eV lower before), and so takes its place. No state with opposed spins and no net moment was sought.", "At a charge of 0 the defect can capture an electron from the conduction-band bottom, which frees 0.58 eV. Its luminescence isn't settled, since its level (0/−1) turns on whether one of its orbitals moves with a band edge, which is in doubt, so these numbers are only for information. The atoms then move, by 1.2 amu^½ Å in mass-weighted distance, and give 0.14 eV to phonons, so the emission peaks at 0.43 eV. Of that relaxation, 0.04 eV is the correction for the cell's size, mostly for the ions' polarisation beyond it. The motion and its forces are only those within the cell. By the forces that set off that motion, the phonons' mean energy is 41 meV, and so the Huang–Rhys factor is 3.5. That makes the band 0.18 eV wide at half its height in the cold, and 0.22 eV at 300 K. The two states' parabolas cross 0.33 eV up, which is the classical barrier to capture without light. Any error in HSE06's gap passes into these energies.", "This method gives each carrier all of its band edge's move from r²SCAN to HSE06, or none of it, though a carrier may really take a part. Carriers in a wide orbital are given all of it, which raises the calculated state by 0.4 eV at a charge of −2, and may be too much. So the energy at a charge of −2 turns on that, and isn't settled.", "These numbers aren't settled, and are only for information. With the Fermi level at the valence-band top, the formation energy came out at 2.26 eV at a charge of −1 and 3.67 eV at −2. Counted from the valence-band top, the runs put the level (0/−1) at 0.53 eV. In mid-gap the formation energy came out at 1.70 eV.", "The remaining notes are on the crystal's structure and ground state.", "In r²SCAN, a gap as narrow as this crystal's is often half the real one, or less."]}, "run_times": {"this_property": ["Our DFT code, r²SCAN single point (10 atoms, 105 k-points): 3 s on 4 vCPUs (Intel Xeon 6975P-C).", "Our DFT code, HSE06 single point with band energies (10 atoms, 150 k-points, bands at 4 k-points): 66 s on 16 vCPUs (AMD EPYC).", "Our DFT code, r²SCAN single point with band energies (10 atoms, 150 k-points, bands at 4 k-points): 8 s on 4 vCPUs (AMD EPYC).", "Our DFT code, r²SCAN DFPT permittivity and Born charges with their ground state (10 atoms, 105 k-points): 1.8 min on 16 vCPUs (AMD EPYC).", "Our DFT code, r²SCAN DFPT Γ-point phonons with their ground state (10 atoms, 105 k-points): 8.4 min on 16 vCPUs (AMD EPYC).", "pydefect, finite-size charge corrections, 17 runs: 2 to 4 s each on 4 vCPUs, summing to 43 s.", "Our DFT code, r²SCAN relaxation of a supercell's atoms, to compare its spins, 2 runs (79 atoms, 1 k-point): 2.1 min (4 steps) and 4.5 min (spin-polarised, 5 steps) on 4 vCPUs (Intel Xeon).", "Its runs, timed or not, include those on the perfect crystal, and any on an element, but not those behind its hull of competing phases."]}}